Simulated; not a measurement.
{"material": "PdS₂ on PtSeTe", "family": "stacked monolayers of transition-metal dichalcogenides", "design": {"first": "PtSeTe", "second": "PdS2"}, "what": "The band offsets of one monolayer on another. The barrier for an electron is the second sheet's conduction edge less the first's, and for a hole the first's valence edge less the second's. Where a sheet's two faces are of different elements, the one named last faces the other sheet. A polar sheet's free structure may be given either way up. No sheet's stability was tested. Structures are Cartesian, in Å.", "method": "The programs are VASP 6.6.1 (our patched build r9) and our DFT code, both without spin polarisation. Each free sheet is relaxed in r²SCAN+rVV10 in VASP, within its structure type, after a rough relaxation in PBEsol. Its band edges against the vacuum are from HSE06 in VASP, plus a shift by spin–orbit coupling. Its r²SCAN edges, which are given for comparison, are also VASP's, without the coupling. For PtSeTe, the spin–orbit shift is from r²SCAN in VASP. The rise in the vacuum level across PtSeTe is from HSE06 in VASP, without the coupling. For PdS₂, the spin–orbit shift is from r²SCAN in VASP. A slightly strained common cell gives the spacing, the binding and the dipole that joining makes, which is added to the offsets. The stack is relaxed in r²SCAN+rVV10 in VASP, with no dipole correction, and then in our DFT code, with a dipole correction, to forces of 0.03 eV/Å. Its binding and dipole are from single points in r²SCAN+rVV10 in our DFT code, with a dipole correction and without spin–orbit coupling. The common cell stands for a twisted or incommensurate stack, on which the spacing and binding depend. The sheets' mixing of states and screening of each other are left out, as are excitons, and an alloy is one ordered cell. The check against measurements used only VASP, with spin–orbit shifts from r²SCAN, so the steps in our DFT code are untested against measurement.", "check_against_measurements": {"summary": "Five measured barriers for electrons, all between dichalcogenides of Mo, W or Pt, were missed by 0.07 eV on average, and the difference between two that share a sheet by 0.13 eV, against 0.29 for predicting no change. Three are differences of excitons' energies that neglect their binding, so are probably too small (Baranowski 2017, Catanzaro 2023, Zhao 2024), one is converted from a valence offset (Li 2021, with Goryca 2019's gaps), and the only one from tunnelling spectra was missed by 0.26 eV (Zhang 2025). No polar sheet, no sheet of Zr, Hf or Pd, and no gap or binding energy was checked.", "properties": {"barrier for electrons": {"bar": "missed, with only five measured junctions and four independent changes, where it asks for six of each (their error in a change was 0.13 eV, against 0.29 for predicting none)", "least_change_taken_as_resolved": "0.3 eV"}}, "failed": {"barrier for holes": "an error in a change of 1.12 eV, against a bar of 0.35 and 1.07 for predicting no change, mostly through three doubtful measurements among nine"}}, "caution": "Some of these results are doubtful; see the notes after them.", "first": {"name": "PtSeTe", "formula": "PtTeSe", "structure_type": "octahedra, like CdI₂", "edges_against_the_facing_vacuum_eV": {"r2SCAN": {"valence": -4.976, "conduction": -3.849}, "HSE06": {"valence": -5.115, "conduction": -3.682}, "HSE06_with_spin_orbit_shift": {"valence": -4.844, "conduction": -3.713}}, "edges_in_this_cell's_zone": ["Γ", "0.82 Å⁻¹ from Γ"], "gap_eV": 1.131, "least_direct_gap_eV": 1.656, "vacuum_rise_from_far_to_facing_side_eV": -0.883, "before_relaxing": {"symbols": ["Se", "Pt", "Te"], "cell": [[3.6608, 0.0, 0.0], [-1.8304, 3.170346, 0.0], [0.0, 0.0, 17.188142]], "positions": [[-0.0, 2.113564, 7.0], [0.0, 0.0, 8.444454], [1.8304, 1.056782, 10.188142]]}, "relaxed": {"symbols": ["Se", "Pt", "Te"], "cell": [[3.832608, 0.0, 0.0], [-1.916304, 3.319136, 0.0], [0.0, 0.0, 16.727501]], "positions": [[-0.0, 2.212757, 7.0], [-0.0, 0.0, 8.309944], [1.916304, 1.106379, 9.727501]]}}, "second": {"name": "PdS2", "formula": "PdS2", "structure_type": "pentagons, like PdSe₂", "edges_against_the_facing_vacuum_eV": {"r2SCAN": {"valence": -5.717, "conduction": -4.298}, "HSE06": {"valence": -6.219, "conduction": -3.982}, "HSE06_with_spin_orbit_shift": {"valence": -6.212, "conduction": -3.998}}, "edges_in_this_cell's_zone": ["0.41 Å⁻¹ from Γ", "0.81 Å⁻¹ from Γ"], "gap_eV": 2.214, "least_direct_gap_eV": 2.674, "vacuum_rise_from_far_to_facing_side_eV": -0.0, "before_relaxing": {"symbols": ["Pd", "Pd", "S", "S", "S", "S"], "cell": [[5.4168, 0.0, 0.0], [0.0, 5.5388, 0.0], [0.0, 0.0, 15.3176]], "positions": [[0.0, 0.0, 7.6588], [2.7084, 2.7694, 7.6588], [2.112552, -0.636962, 7.0], [-2.112552, 0.636962, 8.3176], [0.595848, 2.132438, 7.0], [-0.595848, -2.132438, 8.3176]]}, "relaxed": {"symbols": ["Pd", "Pd", "S", "S", "S", "S"], "cell": [[5.40475, 0.0, 0.0], [0.0, 5.522563, 0.0], [0.0, 0.0, 15.2937]], "positions": [[0.0, 0.0, 7.64685], [2.702375, 2.761282, 7.64685], [2.150235, 4.914822, 7.0], [3.254515, 0.607741, 8.2937], [0.55214, 2.15354, 7.0], [4.85261, 3.369023, 8.2937]]}}, "alignment": "type II, with electrons in PdS₂ and holes in PtSeTe, 0.92 eV apart", "barriers_from_first_into_second_eV": {"electron": -0.21, "hole": 1.293}, "stack": {"principal_strains": [[0.0054, -0.0163], [0.0171, -0.0053]], "spacing_A": 3.241, "rigid_binding_meV_per_A2": 17.73, "rise_of_second_sheet_by_the_dipole_eV": 0.075, "before_relaxing": {"symbols": ["Se", "Pt", "Te", "Se", "Pt", "Te", "Se", "Pt", "Te", "Se", "Pt", "Te", "Se", "Pt", "Te", "Se", "Pt", "Te", "Se", "Pt", "Te", "Se", "Pt", "Te", "Se", "Pt", "Te", "Se", "Pt", "Te", "Se", "Pt", "Te", "Se", "Pt", "Te", "Pd", "Pd", "S", "S", "S", "S", "Pd", "Pd", "S", "S", "S", "S", "Pd", "Pd", "S", "S", "S", "S", "Pd", "Pd", "S", "S", "S", "S", "Pd", "Pd", "S", "S", "S", "S"], "cell": [[7.696284, 0.0, 0.0], [3.63905, 19.617595, 0.0], [0.0, 0.0, 21.513201]], "positions": [[7.533657, 15.25813, 7.0], [5.59797, 16.347996, 8.309944], [5.621203, 14.168263, 9.727501], [3.685515, 15.25813, 7.0], [9.446112, 16.347996, 8.309944], [9.469344, 14.168263, 9.727501], [5.644434, 11.988531, 7.0], [3.708748, 13.078397, 8.309944], [3.73198, 10.898664, 9.727501], [9.492576, 11.988531, 7.0], [7.556889, 13.078397, 8.309944], [7.580122, 10.898664, 9.727501], [3.755212, 8.718931, 7.0], [1.819525, 9.808798, 8.309944], [1.842758, 7.629065, 9.727501], [7.603354, 8.718931, 7.0], [5.667667, 9.808798, 8.309944], [5.6909, 7.629065, 9.727501], [5.714132, 5.449332, 7.0], [3.778445, 6.539198, 8.309944], [3.801677, 4.359465, 9.727501], [1.86599, 5.449332, 7.0], [7.626587, 6.539198, 8.309944], [7.649819, 4.359465, 9.727501], [3.824909, 2.179733, 7.0], [1.889222, 3.269599, 8.309944], [1.912455, 1.089866, 9.727501], [7.673051, 2.179733, 7.0], [5.737364, 3.269599, 8.309944], [5.760597, 1.089866, 9.727501], [5.574737, 18.527729, 7.0], [0.0, 0.0, 8.309944], [3.662283, 17.437862, 9.727501], [9.422879, 18.527729, 7.0], [3.848142, 0.0, 8.309944], [7.510425, 17.437862, 9.727501], [7.839011, 15.864076, 13.866351], [7.880829, 11.940557, 13.866351], [9.786578, 10.811389, 14.513201], [5.975079, 13.069726, 13.219501], [8.967065, 13.933268, 14.513201], [6.794593, 9.947846, 13.219501], [4.032687, 11.940557, 13.866351], [4.074506, 8.017038, 13.866351], [5.980255, 6.88787, 14.513201], [2.168756, 9.146207, 13.219501], [5.160741, 10.009749, 14.513201], [2.988269, 6.024327, 13.219501], [7.922647, 8.017038, 13.866351], [7.964466, 4.093519, 13.866351], [2.173931, 2.964351, 14.513201], [6.058716, 5.222687, 13.219501], [9.050701, 6.08623, 14.513201], [6.87823, 2.100808, 13.219501], [4.116324, 4.093519, 13.866351], [4.158142, 0.17, 13.866351], [9.702942, 18.658427, 14.513201], [2.252392, 1.299168, 13.219501], [5.244378, 2.162711, 14.513201], [6.710956, 17.794884, 13.219501], [0.31, 0.17, 13.866351], [3.990869, 15.864076, 13.866351], [5.896618, 14.734908, 14.513201], [9.781403, 16.993245, 13.219501], [5.077105, 17.856787, 14.513201], [2.904633, 13.871365, 13.219501]]}, "relaxed": {"symbols": ["Se", "Pt", "Te", "Se", "Pt", "Te", "Se", "Pt", "Te", "Se", "Pt", "Te", "Se", "Pt", "Te", "Se", "Pt", "Te", "Se", "Pt", "Te", "Se", "Pt", "Te", "Se", "Pt", "Te", "Se", "Pt", "Te", "Se", "Pt", "Te", "Se", "Pt", "Te", "Pd", "Pd", "S", "S", "S", "S", "Pd", "Pd", "S", "S", "S", "S", "Pd", "Pd", "S", "S", "S", "S", "Pd", "Pd", "S", "S", "S", "S", "Pd", "Pd", "S", "S", "S", "S"], "cell": [[7.696284, 0.0, 0.0], [3.63905, 19.617595, 0.0], [0.0, 0.0, 21.477564]], "positions": [[7.730756, 15.265573, 7.005118], [5.805448, 16.435333, 8.244803], [5.840564, 14.37316, 9.85475], [3.896624, 15.246735, 7.020486], [9.659077, 16.43515, 8.229421], [9.662995, 14.373755, 9.82892], [5.827905, 12.030869, 7.27088], [3.91244, 13.176137, 8.530235], [3.939855, 11.029056, 10.076149], [9.697034, 12.046915, 7.257871], [7.755577, 13.180992, 8.497707], [7.809737, 11.048024, 10.047373], [3.965362, 8.841466, 7.346492], [9.723538, 9.911797, 8.645534], [2.047082, 7.682925, 10.031868], [7.793582, 8.84707, 7.342345], [5.872811, 9.907198, 8.67313], [5.897342, 7.673984, 10.075408], [5.907223, 5.634397, 7.213047], [3.981866, 6.629666, 8.593483], [4.008162, 4.327024, 9.861698], [2.058278, 5.647345, 7.204971], [7.822229, 6.633136, 8.589867], [7.875957, 4.337074, 9.870588], [4.033287, 2.37429, 6.954185], [2.093643, 3.366112, 8.341088], [2.134868, 1.08712, 9.597301], [7.864693, 2.359537, 6.962608], [5.943849, 3.361226, 8.364274], [5.959275, 1.078627, 9.62629], [5.76082, 18.602006, 6.835262], [0.201099, 0.082477, 8.160176], [3.879928, 17.546338, 9.634748], [9.632149, 18.603973, 6.829982], [4.055122, 0.08663, 8.131202], [7.739357, 17.556804, 9.597119], [7.588338, 15.750852, 13.55751], [7.64059, 11.832689, 13.802891], [1.834461, 10.697504, 14.504777], [5.707732, 12.903621, 13.16687], [8.678711, 13.85261, 14.357198], [6.545659, 9.858662, 13.1835], [3.783212, 11.797136, 13.859948], [3.829516, 7.909946, 13.739105], [5.745841, 6.784692, 14.371679], [1.920999, 9.081044, 13.140332], [4.893254, 9.853523, 14.474068], [2.767352, 5.918353, 13.110507], [7.67902, 7.913833, 13.721948], [7.736173, 3.99873, 13.733505], [1.940155, 2.868759, 14.415689], [5.814011, 5.115122, 13.098234], [1.099261, 5.983738, 14.365322], [6.661481, 2.034993, 13.075951], [3.873648, 3.975514, 13.726291], [3.911365, 0.058637, 13.569506], [9.45828, 18.527849, 14.159498], [1.994686, 1.242349, 13.075165], [4.972854, 2.010859, 14.308172], [6.463908, 17.697542, 12.903647], [0.061957, 0.062534, 13.60021], [3.745567, 15.74064, 13.613858], [5.666507, 14.669337, 14.30211], [9.539844, 16.838332, 12.901393], [4.812591, 17.739605, 14.19593], [2.690713, 13.706528, 13.171737]]}}, "notes_on_the_results": {"warnings": ["One barrier is too near zero for this method to settle the type of alignment.", "In this cell PtSeTe ripples by 0.5 Å from crest to trough, in r²SCAN+rVV10. The spacing is between the faces' mean heights, and the binding is against the sheets held in that shape.", "In this cell PdS₂ ripples by 0.3 Å from crest to trough, in r²SCAN+rVV10. The spacing is between the faces' mean heights, and the binding is against the sheets held in that shape."]}, "run_times": ["relaxation in r²SCAN+rVV10, in our DFT code (66 atoms): 254 s on 16 vCPUs (Intel Xeon).", "single point in r²SCAN+rVV10, in our DFT code (66 atoms): 60 s on 16 vCPUs (AMD EPYC).", "single point in r²SCAN+rVV10, in our DFT code, 2 runs (30 to 36 atoms): 41 to 69 s each on 8 vCPUs (AMD EPYC, Intel Xeon)."]}